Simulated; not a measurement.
{"formula": "TlCaPuBr6", "space_group": "P-31c", "property": "band gap", "method": {"name": "HSE06, without phonons or spin–orbit coupling", "program": "dft", "known_error": "We have no test on such magnets, and in our tests on four magnetic dioxides of actinides HSE06 missed the measured gap by 0.3 eV on average."}, "notes": ["The least direct gap is taken within one spin.", "Spin–orbit coupling, which is left out, splits a partly filled f shell, and may change this gap markedly.", "The remaining notes are on the crystal's structure and ground state.", "A partly filled 5f shell has several states in r²SCAN, and a calculation can end in one that is up to 0.1 eV per atom above the lowest, with another gap and another ranking of the magnetic orders.", "r²SCAN puts the filled 5f levels of plutonium too high and the empty ones too low, so the real gap may be much wider than r²SCAN's, as it was by 1.5 to 2 eV in our tests of three dioxides.", "r²SCAN+rVV10 can choose the wrong magnetic order, or give one to a crystal that really has none."], "caution": "The crystal's structure or ground state is in some doubt; see the notes after the results.", "values": {"band_gap_eV": 3.3, "gap_type": "indirect", "valence_top_at": "Γ", "conduction_bottom_at": "M", "least_direct_gap_eV": 3.37, "least_direct_gap_at": "Γ", "band_gap_with_spin_orbit_eV": null}, "structure": {"cell": {"a": 7.478, "c": 13.574}, "sites": [["Tl", "2b", 0, 0, 0], ["Ca", "2c", "1/3", "2/3", 0.25], ["Pu", "2d", "2/3", "1/3", 0.25], ["Br", "12i", 0.0006, 0.3693, 0.6295]], "relaxed_in": "r²SCAN+rVV10", "starting_structure": "a calculated one from the Alexandria database"}, "ground_state": {"method": "r²SCAN+rVV10", "program": "dft", "energy_above_hull_meV_per_atom": 45, "band_gap_eV": 1.08, "band_gap_with_spin_orbit_eV": 0.92, "magnetic_order": "ferromagnetic", "kind_of_order_is_decided_in_this_method": false}, "notes_on_the_results": {"notes": ["Both edges belong to the majority spin.", "HSE06 with spin–orbit coupling isn't set up here for magnets. The change that the coupling makes in r²SCAN+rVV10 would leave a gap of 3.14 eV, but what it does to this partly filled shell there needn't hold in HSE06.", "The remaining notes are on the crystal's structure and ground state.", "The ground state's moments on plutonium are the spins alone, without the orbital moments that spin–orbit coupling brings. The real moments on plutonium, and their order, may be quite different, or they may vanish.", "The magnetic order is undecided, since the lowest states are too close to rank with confidence.", "A distortion to a lower symmetry strains the crystal by up to 0.3% and shifts atoms by up to 0.02 Å, which is averaged out in the structure that is given."]}, "run_times": {"this_property": ["HSE06 single point with band energies, 2 runs (18 atoms, 12 k-points, bands at 6 k-points, spin-polarised): 10 to 11 min each on 32 vCPUs (Intel Xeon).", "PBEsol+U single point, 2 runs (18 atoms, 4 k-points, spin-polarised): 30 to 88 s each on 4 vCPUs (Intel Xeon).", "PBEsol+U search for the lowest filling of the orbitals (18 atoms, 4 k-points, spin-polarised, light settings): 2.5 min on 4 vCPUs (Intel Xeon).", "Together these used 12 vCPU-hours."]}}